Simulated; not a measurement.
{"formula": "Bi2Cu2O2TeS", "space_group": "P4mm", "property": "surface energy and band edges", "of": {"face": "(1 0 0)", "terminations": ["BiCuOTe, with BiCuOS at 1.97 Å beneath it as cut", "BiCuOS, with BiCuOTe at 1.97 Å beneath it as cut"]}, "method": {"name": "r²SCAN on a slab, with HSE06 for the band edges that are marked so", "program": "dft", "known_error": "In our tests on ten faces, ionisation energies were on average 0.4 eV off in HSE06 and 0.8 in r²SCAN, and up to 1.1 and 1.7 too low (MgO), and seven faces' affinities 0.3 and 0.4 eV off on average, and up to 0.9 and 1.2; the surface energy is untested."}, "notes": ["The band edges given are the crystal's own.", "The surface stress is rough: in our test on one face of a metal, it went from 0.8 to 1.9 N/m with the mesh and the thickness.", "The cut breaks 5.5 Bi–O (2.30 to 2.37 Å), 5.5 Bi–Te (3.34 Å), 2.8 Cu–S (2.34 Å) and 2.8 Cu–Te (2.71 Å) bonds per nm², besides 5.5 Bi–S (3.28 Å) and 5.5 Cu–Cu (2.79 Å) contacts, for the two new faces together.", "The slab's two sides differ, so its energy and stress are their means, and any pair of numbers is in the order of the terminations.", "The slab is bare and stoichiometric. A learned potential (PET-OMat) chose its cut and starting positions, from which r²SCAN relaxed it, with its middle held. A reconstruction may have been missed.", "The remaining notes are on the crystal's structure and ground state.", "r²SCAN binds monovalent Cu in oxides too weakly against divalent Cu and the metal, by about 0.1 eV for each Cu atom in our test against measurement. So it makes Cu₂O unstable against CuO and Cu, though the real one is stable.", "The ground state's two gaps alone don't show whether spin–orbit coupling has inverted the bands.", "r²SCAN puts Cu's and Ag's filled d levels too high, so such a compound's gap is typically 0.6 to 1.1 eV too narrow, and can close.", "With spin–orbit coupling a gap in r²SCAN is usually too narrow, unless the bands are inverted, so it needn't be nearer the real one than the gap without."], "caution": "Some of these results are doubtful; see the notes after them.", "structure": {"cell": {"a": 3.95, "c": 9.153}, "sites": [["Bi", "1a", 0, 0, 0], ["Bi", "1b", 0.5, 0.5, 0.2714], ["Cu", "2c", 0.5, 0, 0.6741], ["O", "2c", 0.5, 0, 0.1291], ["Te", "1a", 0, 0, 0.4708], ["S", "1b", 0.5, 0.5, 0.8112]], "relaxed_in": "r²SCAN", "starting_structure": "a calculated one from the Open Quantum Materials Database", "slab": {"atoms": 40, "thickness_A": 19.7, "surface_cell": {"a": 3.95, "b": 9.15, "gamma": 90.0}}}, "values": {"mean_surface_energy_J_per_m2": 0.46, "ionisation_energy_eV": [4.16, 4.1], "electron_affinity_eV": [3.88, 3.82], "ionisation_energy_hse06_eV": [4.32, 4.29], "electron_affinity_hse06_eV": [3.77, 3.74], "work_function_eV": [3.99, 3.94], "mean_tensile_surface_stress_averaged_over_directions_N_per_m": -0.1, "outer_atoms_move_out_from_slab_middle_A": [{"Bi": -0.26, "Cu": -0.6, "O": -0.04, "Te": 0.29}, {"Bi": -0.13, "Cu": -0.45, "O": -0.06, "S": -0.08}]}, "ground_state": {"method": "r²SCAN", "program": "dft", "energy_above_hull_meV_per_atom": 20, "magnetic_order": "none"}, "notes_on_the_results": {"notes": ["The slab has next to no gap, because its faces have states of their own or charge passes between them. Moments or a larger reconstruction could open a gap and lower the energy.", "HSE06 was run on a mesh that is coarse for a slab with no gap, so its band edges are less sure.", "The surface stress isn't converged with thickness: a thinner slab gives 0.3 N/m.", "The values leave out spin–orbit coupling, which takes the crystal's gap from 0.28 to 0.05 eV, and can move both band edges. If it inverts the bands, the real face may have states that cross the gap."]}, "run_times": {"this_property": ["The learned potential PET-OMat, first guess at the structure, which DFT may not use (8 atoms): 6 s on 4 vCPUs (AMD EPYC).", "The learned potential PET-OMat, screening and relaxations of candidate slabs, 3 runs (at most 128 atoms): from 20 s (1 face) to 3.7 min (13 faces) on 16 vCPUs (AMD EPYC), summing to 4.9 min.", "r²SCAN single point, 14 runs (cell with vacuum): from 25 s (24 atoms, 32 k-points) to 5.7 min (40 atoms, 84 k-points) on 16 vCPUs, summing to 28 min.", "r²SCAN single point, 10 runs: from 24 s (8 atoms, 240 k-points) to 2.3 min (8 atoms, 1,512 k-points) on 4 vCPUs (Intel Xeon), summing to 9.4 min.", "r²SCAN relaxation in a fixed cell, 12 runs (cell with vacuum): from 39 s (32 atoms, 12 k-points, 6 steps) to 3.1 min (48 atoms, 30 k-points, 7 steps) on 16 vCPUs, summing to 14 min.", "r²SCAN single point with band energies, 2 runs (bands at 21 k-points, cell with vacuum): 82 s (40 atoms, 84 k-points) and 3.2 min (48 atoms, 70 k-points) on 16 vCPUs.", "r²SCAN single point with band energies, 2 runs (8 atoms, bands at 1 k-point): 10 s (147 k-points) and 13 s (128 k-points) on 4 vCPUs (Intel Xeon).", "HSE06 single point with band energies (8 atoms, 147 k-points, bands at 4 k-points): 27 s on 16 vCPUs (Intel Xeon).", "HSE06 single point (8 atoms, 147 k-points): 44 s on 16 vCPUs (AMD EPYC).", "HSE06 single point with band energies (8 atoms, 147 k-points, bands at 5 k-points): 43 s on 16 vCPUs (AMD EPYC).", "HSE06 single point, 4 runs (cell with vacuum): from 80 s to 2.1 min (both of those: 24 atoms, 18 k-points) on 16 vCPUs, summing to 7.2 min.", "Together these used 17 vCPU-hours.", "These runs were for 4 cuts of its faces together."]}}